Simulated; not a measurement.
{"property": "formation energy and charge levels of a defect in a 2D semiconductor or insulator", "host": "monolayer MoSSe (Janus 2H)", "formula": "MoSSe", "defect": "an adatom of K on the S face", "symbol": "K_ad", "series": ["Adatoms on the S face, in monolayer MoSSe, with what is put in changing", "Monolayers with K as an adatom, with the host changing"], "method": "Plane-wave PAW DFT in our DFT code, on a free-standing monolayer that repeats only in its plane, with no symmetry and no vibrations. r²SCAN+rVV10 made 74 rough relaxations in a cell of 48 sites at one k-point, from different sites, remade bonds, random moves and net spins, and from the lowest neutral shapes among 120 relaxations in a learned potential. The search had no starts from the learned potential PET-MAD. In 3,051 other cases its starts gave a neutral form over 0.1 eV (4% of a typical gap) below the other first starts' in 1.0%, and such a form of another defect in 2.4%. That test covered only neutral states. r²SCAN+rVV10 relaxed the lowest few at each charge in the main cell of 108 sites at Γ, and HSE06, which has no dispersion here, relaxed the lowest few of those, and each charge's shape at the next. r²SCAN+rVV10 also tried HSE06's lowest. rev-vdW-DF2 relaxed only r²SCAN+rVV10's lowest, or failing that HSE06's. Each of these three functionals has its own lattice, which is held. Forces were brought under 0.025 eV/Å. The charges from −2 to +2 were tried. The screened hybrid is a single point on HSE06's structure. It is r²SCAN with a share of exact exchange that follows the sheet's calculated screening, from 6% at short range to 100% at long range. Spin–orbit coupling is only in the values that name it, which are single points with any moment along the normal. Each listed charge's lowest state in the main cell was tested by our DFT code's search for lower electronic states. A charged cell is corrected to a lone defect by our own form of the dielectric-slab correction (after Komsa and others, Phys. Rev. X 4, 031044), with r²SCAN+rVV10's static polarisabilities and the far atoms' potentials.", "lab_check_and_known_error": "This kind missed its lab check for levels, sites and ionisation energies, and passed it for the type of doping. The levels were measured by tunnelling in Mo and W dichalcogenides on substrates, while these sheets are free, and are themselves uncertain by 0.1 to 0.35 eV. With spin–orbit shifts added, HSE06's one-electron levels missed 21 measured depths by 0.30 eV on average (14% of the gap, against a mark of 10%), mostly by being shallower, and ordered 87% of clearly different pairs rightly. Its charge transition levels missed 12 by 0.29 eV (15%), the screened hybrid's by 0.27 (14%), and both ordered only 55% rightly. HSE06 had the measured type of doping in 24 of 26 cases, and the site, shape or spin in 10 of 14, some of them measured on thicker crystals, and two hosts' ionisation energies missed by 3% on average. Before doubtful measurements were set aside those were 25 of 29, 10 of 15 and, for three hosts, 6%. No formation energy was checked against a measurement. In r²SCAN+rVV10, and mostly in Mo and W dichalcogenides, a cell about twice as large moved formation energies and levels by 0.02 eV on average (under 1% of the mean energy or gap), though a shallow carrier's can move by 0.2. In that functional VASP repeated 49 formation energies to 0.02 eV on average (0.7% of their mean size), and 99 levels to under 0.01 eV (0.3% of the gap). In 59 cases from across this kind, a search with three times the starts found an HSE06 state that was over 0.1 eV lower (4% of a typical gap) at 10 of 195 charges, by up to 0.85 eV, though at none in a Mo or W dichalcogenide.", "definitions": "A defect counts as named while its guests stay near their sites and no other atom leaves its own by most of a bond. Other defects of the same atoms, such as swaps, weren't searched in full. Charge transition levels are thermodynamic, between the lowest shapes and spins found at each charge, and include the weakly screened energy of charging a sheet in vacuum. Of the band gaps, only the screened hybrid's and G₀W₀'s have that energy too, so a level just beyond another method's edge (a negative depth) can be inside a free sheet's gap. The screened hybrid's depths can be a few tenths of an eV too large, as its gap is mostly wider than G₀W₀'s and lacks spin–orbit coupling. A substrate or a dielectric would narrow the gap, and make donors and acceptors shallower. A carrier spreads over the cell if its mean weight on the outer half of the atoms is over 60% of that on all. A charge that is only such a carrier isn't counted, and a method that doesn't hold a charge has no value for its levels. A defect that is positive at mid-gap acts as a donor, and one that is negative as an acceptor, while a neutral one may still be a deep trap. There two charges are given where a level lies within 0.1 eV, and a neutral defect's spread carrier counts as given up. The screening length is 2π times the in-plane polarisability. One-electron levels are Kohn–Sham eigenvalues above that method's valence band, aligned by the far atoms with no charge correction. They're among the ten bands on either side of the last filled one, less those that spread over the cell. Without spin or spin–orbit coupling each holds two electrons. HSE06's solid reservoirs have r²SCAN+rVV10's cells, which are scaled to its own minimum unless they hold layers, chains or molecules. In a limit that is rich in one of the host's elements, the monolayer sets the other's, and no further compound is considered. A method in which the monolayer is unstable against its elements has no such limits. Heights count from the bent sheet, and nearest atoms are in Å from the defect's middle, with z along the normal. Moments are Hirshfeld's. A small v is a vacancy.", "notes": ["At the charge +2, r²SCAN+rVV10 didn't hold a further hole at the defect.", "At the charge -1, r²SCAN+rVV10 didn't hold a further electron at the defect.", "At the charge -2, r²SCAN+rVV10 didn't hold a further electron at the defect."], "host_values": {"vacuum": "Energies count from the mean of the two faces' vacuum levels. In HSE06 that of the S face, at positive z, lies 0.78 eV above the Se face's.", "lattice_constants_Å": {"HSE06": [3.215], "r²SCAN+rVV10": [3.237], "rev-vdW-DF2": [3.236]}, "bonds_in_HSE06_Å": {"Mo–S": [2.4], "Mo–Se": [2.5]}, "band_gap_eV": {"HSE06": 2.1, "screened hybrid": 2.59, "r²SCAN+rVV10": 1.67, "rev-vdW-DF2": 1.61, "r²SCAN+rVV10 with spin–orbit coupling": 1.6, "G₀W₀ from r²SCAN, on HSE06's structure": 2.33}, "valence_band_from_the_vacuum_eV": {"HSE06": -6.07, "screened hybrid": -6.33, "r²SCAN+rVV10": -5.88, "rev-vdW-DF2": -5.86, "r²SCAN+rVV10 with spin–orbit coupling": -5.82}, "static_screening_length_in_r²SCAN+rVV10_Å": 46.3, "formation_energy_eV_per_formula_unit": {"HSE06": -2.58, "r²SCAN+rVV10": -2.38, "rev-vdW-DF2": -2.23}}, "formation_energy_when_neutral_eV": {"caution": "Some of these results are doubtful; see the notes after them.", "from bcc K": {"HSE06": -1.01, "r²SCAN+rVV10": -1.35, "rev-vdW-DF2": -1.11}, "notes_on_the_results": {"caution": ["A carrier spreads over the cell, so this value depends on the cell's size. In r²SCAN+rVV10 it moves by +0.18 eV from Γ to the zone's boundary."]}}, "energy_released_as_the_free_neutral_atom_joins_the_sheet_eV": {"HSE06": 1.85, "r²SCAN+rVV10": 2.27, "rev-vdW-DF2": 1.94}, "charge_with_the_Fermi_level_at_mid_gap": {"HSE06": "+1", "screened hybrid": "+1", "r²SCAN+rVV10": "+1", "rev-vdW-DF2": "+1"}, "charges_stable_within_the_gap": {"HSE06": [1, 0], "screened hybrid": [1, 0]}, "charge_transition_levels": [{"transition": "(+1/0)", "caution": "Some of these results are doubtful; see the notes after them.", "from_the_vacuum_eV": {"HSE06": -4.39, "screened hybrid": -4.41, "r²SCAN+rVV10": -4.56, "rev-vdW-DF2": -4.58, "r²SCAN+rVV10 with spin–orbit coupling": -4.56}, "above_the_valence_band_eV": {"HSE06": 1.68, "screened hybrid": 1.93, "r²SCAN+rVV10": 1.32, "rev-vdW-DF2": 1.28, "r²SCAN+rVV10 with spin–orbit coupling": 1.26}, "below_the_conduction_band_eV": {"HSE06": 0.43, "screened hybrid": 0.67, "r²SCAN+rVV10": 0.35, "rev-vdW-DF2": 0.33, "r²SCAN+rVV10 with spin–orbit coupling": 0.34}, "notes_on_the_results": {"caution": ["A carrier spreads over the cell, so this is a shallow, band-like level whose depth is mostly set by the cell's size, above all in the screened hybrid. In r²SCAN+rVV10 it moves by +0.19 eV from Γ to the zone's boundary."]}}], "agreement_of_the_methods": "HSE06, r²SCAN+rVV10 and rev-vdW-DF2 agree on the sign of the formation energy from the elements, and span 0.34 eV, or 25% of the largest. HSE06, screened hybrid, r²SCAN+rVV10 and rev-vdW-DF2 agree on its charge at mid-gap. From the vacuum, the 4 functionals' (+1/0) levels span 0.19 eV, or 9% of HSE06's gap.", "states": [{"charge": 1, "method": "HSE06", "net_spin_μB": 0, "structure": "One K lies 2.65 Å beyond the sheet's outer plane of atoms, in line with a site of Mo along the normal, with 3 S at 3.24 Å and 1 Mo at 4.16 Å.", "Bader_charges_e": ["K +0.93"], "one_electron_levels_in_the_gap_eV": {"HSE06": [], "r²SCAN+rVV10 with spin–orbit coupling": []}, "charge_correction_eV": 1.12, "nearest_atoms": ["K 0.00 0.00 4.26", "S 0.00 1.87 1.62", "S 1.62 -0.94 1.61", "S -1.62 -0.94 1.62", "Mo 0.00 0.00 0.11"], "next_states_found": [{"higher_by_eV": {"HSE06": 0.02}, "net_spin_μB": 0, "structure": "One K lies 2.67 Å beyond the sheet's outer plane of atoms, in a hollow, with 3 S at 3.26 Å."}]}, {"charge": 0, "method": "HSE06", "net_spin_μB": 1, "structure": "One K lies 2.49 Å beyond the sheet's outer plane of atoms, in line with a site of Mo along the normal, with 3 S at 3.13 Å and 1 Mo at 3.99 Å.", "largest_moments_μB": ["Mo 0.21", "Mo 0.09", "Mo 0.09", "Mo 0.09", "Mo 0.09", "Mo 0.09", "Mo 0.09"], "Bader_charges_e": ["K +0.90"], "electrons_spread_over_the_cell": 1, "one_electron_levels_in_the_gap_eV": {"HSE06": [], "r²SCAN+rVV10 with spin–orbit coupling": []}, "nearest_atoms": ["K 0.00 0.00 4.10", "S 0.00 1.88 1.60", "S -1.63 -0.94 1.60", "S 1.63 -0.94 1.60", "Mo 0.00 0.00 0.11"], "next_states_found": [{"higher_by_eV": {"HSE06": 0.03}, "net_spin_μB": 1, "structure": "One K lies 2.50 Å beyond the sheet's outer plane of atoms, in a hollow, with 3 S at 3.13 Å."}]}], "lowest_neutral_shapes_of_the_search": [{"method": "r²SCAN+rVV10, roughly, in the small cell", "above_the_lowest_eV": 0.0, "net_spin_μB": 1, "structure": "One K lies 2.42 Å beyond the sheet's outer plane of atoms, in line with a site of Mo along the normal, with 3 S at 3.08 Å and 1 Mo at 3.92 Å."}, {"method": "r²SCAN+rVV10, roughly, in the small cell", "above_the_lowest_eV": 0.03, "net_spin_μB": 1, "structure": "One K lies 2.41 Å beyond the sheet's outer plane of atoms, in a hollow, with 3 S at 3.07 Å."}], "run_times": ["r²SCAN+rVV10 single point in our DFT code (48 atoms): 18 s on 4 vCPUs (AMD EPYC).", "r²SCAN+rVV10 rough relaxations of the search, up to eight in turn, in our DFT code, 16 runs (49 atoms): 30 to 12,835 s each on 4 vCPUs (AMD EPYC 9755).", "relaxations with a learned potential, and not DFT (49 atoms): 2 s on one shared H100.", "r²SCAN+rVV10 single point in our DFT code, 4 runs (108 to 109 atoms): 32 to 208 s each on 16 vCPUs (AMD EPYC, AMD EPYC 9755).", "r²SCAN+rVV10 relaxation in our DFT code, 10 runs (109 atoms): 65 to 1,350 s each on 16 vCPUs (AMD EPYC 9755, Intel Xeon 6975P-C).", "HSE06 single point in our DFT code (108 atoms): 18 s on one H200.", "HSE06 relaxation in our DFT code, 6 runs (109 atoms): 12 to 31 s each on one H100.", "HSE06 search for a lower electronic state in our DFT code, 4 runs (109 atoms): 43 to 92 s each on one H100.", "r²SCAN+rVV10 search for a lower electronic state in our DFT code, 4 runs (109 atoms): 521 to 1,830 s each on 16 vCPUs (AMD EPYC 9755).", "screened hybrid single point in our DFT code (108 atoms): 24 s on one H200.", "screened hybrid single point with a search for a lower electronic state in our DFT code, 2 runs (109 atoms): 40 to 138 s each on one H100.", "rev-vdW-DF2 single point in our DFT code (108 atoms): 30 s on 16 vCPUs (AMD EPYC).", "rev-vdW-DF2 relaxation with a search for a lower electronic state in our DFT code, 2 runs (109 atoms): 94 to 329 s each on 16 vCPUs (AMD EPYC 9755).", "r²SCAN+rVV10 spin–orbit single point in our DFT code (108 atoms): 14 s on one H200.", "r²SCAN+rVV10 spin–orbit single point with a search for a lower electronic state in our DFT code, 2 runs (109 atoms): 22 to 68 s each on one H100."]}